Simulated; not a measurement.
{"formula": "Zr2NiAl5", "space_group": "Pbam", "property": "plasma frequency and Fermi velocity", "method": {"name": "r²SCAN", "program": "The DFT code and BoltzTraP2 26.3.1", "known_error": "In our tests on 28 metals, its plasma frequencies missed the measured ones by 13% in the median and were mostly too high, most of all in the magnets Fe and FeSn, at 1.7 and 2.6 times the measured."}, "notes": ["BoltzTraP2 interpolated the bands from 2448 irreducible k-points. The sums over the Fermi surface are at 300 K, without spin–orbit coupling. The plasma frequency is Drude's, unscreened. All electrons are taken to have one mean free path λ, which isn't calculated. Correlations that make electrons heavier are left out."], "values": {"plasma_frequency_eV": 3.58, "rms_fermi_velocity_1e5_m_per_s": 5.0, "resistivity_times_mean_free_path_1e-16_ohm_m2": 20.3, "lowest_plasma_frequency_eV": 3.31, "highest_plasma_frequency_eV": 3.98, "resistivity_times_mean_free_path_along_best_axis_1e-16_ohm_m2": 16.2, "resistivity_times_mean_free_path_along_worst_axis_1e-16_ohm_m2": 23.7}, "structure": {"cell": {"a": 5.697, "b": 11.366, "c": 4.036}, "sites": [["Zr", "4g", 0.2291, 0.3685, 0], ["Ni", "2b", 0, 0, 0.5], ["Al", "2d", 0, 0.5, 0.5], ["Al", "4g", 0.2217, 0.1134, 0], ["Al", "4h", 0.0068, 0.7621, 0.5]], "relaxed_in": "r²SCAN", "starting_structure": "a calculated one from the Alexandria database"}, "ground_state": {"method": "r²SCAN", "program": "dft", "energy_above_hull_meV_per_atom": 75, "magnetic_order": "none"}, "notes_on_the_results": {"notes": ["The plasma frequency is 3.98 eV along c, 3.41 along b and 3.31 along a, with a root mean square of 3.58. On their own k-mesh, these sums have 0.32 states per eV and atom at the Fermi level.", "The resistivity times λ is 16.2 × 10⁻¹⁶ Ω m² along c, 23.0 along b and 23.7 along a, with a harmonic mean of 20.3."]}, "run_times": {"this_property": ["r²SCAN single point with band energies, 10 runs (16 atoms, 180 k-points): from 7 s (bands at 64 k-points) to 39 s (bands at 1,224 k-points) on 16 vCPUs (AMD EPYC), summing to 3.7 min.", "BoltzTraP2, band interpolation and Boltzmann transport, 5 runs (16 atoms, 6 bands): from 4 s (64 irreducible k-points) to 37 s (2,448 irreducible k-points) on 4 vCPUs (AMD EPYC), summing to 56 s.", "Together these used 62 vCPU-minutes."]}}